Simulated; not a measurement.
{"formula": "Pa6UN12", "space_group": "R-3", "property": "effective masses", "method": {"name": "r²SCAN without spin–orbit coupling or phonons, as the bare bands' conductivity masses, averaged over each edge's carriers at 300 K", "program": "The DFT code and BoltzTraP2 26.3.1"}, "notes": ["A carrier's mass is the harmonic mean over directions.", "The distance to the next band is the least at one k-point, among the states within 0.1 eV of the edge.", "A density-of-states mass gives the effective density of states at 300 K, and can lie under the conductivity mass where a band isn't parabolic.", "In reality an actinide's 5f bands are much changed by spin–orbit coupling and by correlation, which are left out, so the figures for any edge that is made of them are only a rough guide.", "Coordinates of k are in the reciprocal axes of the conventional cell.", "The remaining notes are on the crystal's structure and ground state.", "Few compounds of Pa have been made, so a missing competing phase is likelier than usual.", "In our tests against measurement, r²SCAN bound U₂N₃ too strongly, by 0.12 to 0.15 eV per atom, though it had UN's formation energy right.", "The gap in r²SCAN is typically 20 to 30% too narrow, by our tests.", "With spin–orbit coupling a gap in r²SCAN is usually too narrow, so it needn't be nearer the real one than the gap without."], "caution": "Some of these results are doubtful; see the notes after them.", "values": {"electron_mass_mₑ": 11, "electron_masses_by_direction_mₑ": {"in the ab plane": 19, "along c": 6.1}, "electron_density_of_states_mass_mₑ": 7.8, "effective_density_of_conduction_states_at_300_K_per_cm3": 5.5e+20, "conduction_bottom_at": "zone-boundary point k = (0, 1, 0.5)", "distance_to_the_next_conduction_band_eV": 0.23, "hole_mass_mₑ": 2.9, "hole_masses_by_direction_mₑ": {"in the ab plane": 2.6, "along c": 3.9}, "hole_density_of_states_mass_mₑ": 8.2, "effective_density_of_valence_states_at_300_K_per_cm3": 5.9e+20, "valence_top_at": "near k = (0.76, −0.74, 0.34)", "distance_to_the_next_valence_band_eV": 0.0}, "structure": {"cell": {"a": 10.073, "c": 9.422}, "sites": [["Pa", "18f", 0.0473, 0.2557, 0.6554], ["U", "3a", 0, 0, 0], ["N", "18f", 0.033, 0.2248, 0.4002], ["N", "18f", 0.0396, 0.2087, 0.8952]], "relaxed_in": "r²SCAN", "starting_structure": "a calculated one from the Alexandria database"}, "ground_state": {"method": "r²SCAN", "program": "dft", "energy_above_hull_meV_per_atom": 0, "magnetic_order": "none"}, "notes_on_the_results": {"notes": ["The valence band comes within 0.02 eV of its top at the zone-boundary point k = (0, 1, 0.5) too."], "on_the_method": {"known_error": "We have no test on bands as narrow as its electrons', whose masses depend strongly on the functional, and whose real carriers often hop as small polarons."}}, "run_times": {"this_property": ["r²SCAN single point with band energies, 5 runs (19 atoms, 54 k-points): from 7 s (bands at 34 k-points) to 41 s (bands at 320 k-points) on 16 vCPUs (Intel Xeon), summing to 1.9 min.", "r²SCAN single point with band energies, 2 runs (19 atoms, 54 k-points): 12 s (bands at 1 k-point) and 21 s (bands at 28 k-points) on 4 vCPUs (Intel Xeon).", "BoltzTraP2, band interpolation and Boltzmann transport (19 atoms, 9 bands, 543 irreducible k-points): 18 s on 4 vCPUs (Intel Xeon).", "Together these used 34 vCPU-minutes."]}}